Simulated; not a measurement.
{"formula": "ZrAgGa2", "space_group": "P4/mmm", "property": "relaxed structure and formation energy", "method": {"name": "r²SCAN", "program": "dft", "known_error": "On alloys and other crystals with few anions or none in our tests, it missed measured formation enthalpies by 0.05 eV per atom and volumes by 1.5% on average. Its competing phases and elements may have used any of our builds. Put on one zero, their energies agreed within 0.13 meV per atom in nine of ten, but about one magnetic run in fifty ended in another state."}, "notes": ["A learned potential took the relaxation's first steps, and DFT finished it. No distortion of lower symmetry was looked for, except any that an order of spins or orbitals brings, so the crystal may be unstable against one.", "The hull is built from a list of measured and predicted phases of these elements, in the same method. Most of those were relaxed by a learned potential and then loosely by DFT, which in a few left the potential's cell as it was.", "In our tests the cohesive energies of 22 transition metals missed by 0.4 eV per atom on average, and a compound carries its elements' errors in proportion.", "The states at the Fermi level are averaged over about 0.1 eV.", "The formation energy is relative to ω-Zr (lower in r²SCAN than its usual form), fcc Ag and α-Ga.", "Our list of phases has no other structure of this formula, so none was compared."], "values": {"formation_energy_eV_per_atom": -0.41, "energy_above_hull_meV_per_atom": 72, "cohesive_energy_eV_per_atom": 3.97, "band_gap_eV": 0.0, "states_at_fermi_level_per_eV_per_atom": 0.33, "unenhanced_sommerfeld_coefficient_mJ_per_K2_per_mol_of_atoms": 0.77, "density_g_per_cm3": 8.03, "volume_Å3_per_atom": 17.51, "magnetic_order": "none", "dimensions_of_bonding": 3, "is_polar": false, "nearest_neighbours_Å": {"Ag–Ga": 2.89, "Zr–Ga": 2.89}, "neighbours": {"Zr": "8 Ga at 2.89 Å and 4 Ag at 2.98 Å [cuboctahedron]", "Ag": "8 Ga at 2.89 Å and 4 Zr at 2.98 Å [cuboctahedron]", "Ga": "4 Zr at 2.89 Å, 4 Ag at 2.89 Å and 4 Ga at 2.98 Å [cuboctahedron]"}, "shortest_distances_of_other_pairs_Å": {"Zr–Zr": 3.96, "Ag–Ag": 3.96}, "lowest_mixture_of_other_formulas": [{"formula": "ZrGa2", "space_group": "Imma", "share_of_atoms": 0.75, "formation_energy_eV_per_atom": -0.642, "structure_is_from": "our own calculations"}, {"formula": "Ag", "share_of_atoms": 0.25}], "energy_above_that_mixture_meV_per_atom": 72}, "structure": {"cell": {"a": 4.208, "c": 3.957}, "sites": [["Zr", "1a", 0, 0, 0], ["Ag", "1c", 0.5, 0.5, 0], ["Ga", "2e", 0, 0.5, 0.5]], "relaxed_in": "r²SCAN", "before_relaxation": {"source": "a calculated one from the Alexandria database", "space_group": "P4/mmm", "cell": {"a": 4.235, "c": 3.999}, "sites": [["Zr", "1a", 0, 0, 0], ["Ag", "1c", 0.5, 0.5, 0], ["Ga", "2e", 0, 0.5, 0.5]]}}, "notes_on_the_results": {"notes": ["The ZrGa₂ in the mixture lies 26 meV per atom below a measured form, which is in space group Cmmm (COD 1522709).", "No lower state came from starting with parallel or opposed spins."]}, "run_times": {"relaxation_and_ground_state": ["The learned potential PET-MAD, first guess at the structure, which DFT may not use (4 atoms): 21 s on 4 vCPUs (AMD EPYC).", "r²SCAN single point, 10 runs: from 6 s (4 atoms, 128 k-points, spin-polarised) to 22 s (8 atoms, 216 k-points, spin-polarised, light settings) on 4 vCPUs (AMD EPYC), summing to 2.1 min.", "r²SCAN relaxation (4 atoms, 504 k-points, 6 steps): 9 s on 4 vCPUs (AMD EPYC).", "r²SCAN relaxation (4 atoms, 2,904 k-points, 4 steps): 8 s on 16 vCPUs (AMD EPYC).", "r²SCAN single point with band energies (4 atoms, 600 k-points, bands at 283 k-points): 10 s on 4 vCPUs (AMD EPYC).", "Together these used 13 vCPU-minutes."]}}